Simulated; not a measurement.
{"formula": "LaAlO3", "space_group": "Cmcm", "property": "point defect", "of": {"defect": "Zr on La's site", "site": ["La", "4a", 0, 0, 0]}, "method": {"name": "r²SCAN supercell at one k-point, searched from several starting structures in PBEsol, corrected for its size, and set against HSE06's band edges", "program": "VASP 6.6.1, with our DFT code for the band edges and the permittivity, and pydefect 0.10.1 for the correction"}, "notes": ["Only the nearest neighbours are listed, so longer bonds may be left out.", "The remaining notes are on the crystal's structure and ground state.", "The gap in r²SCAN is typically 20 to 30% too narrow, by our tests."], "caution": "Some of these results are doubtful; see the notes after them.", "values": {"stable_charges": null, "transition_levels": null, "formation_energy_with_fermi_level_at_valence_band_top_eV": null, "formation_energy_with_fermi_level_in_mid_gap_eV": null}, "structure": {"cell": {"a": 12.304, "b": 7.095, "c": 10.177}, "sites": [["La", "4a", 0, 0, 0], ["La", "8e", 0.3292, 0, 0], ["Al", "4c", 0, 0.406, 0.25], ["Al", "8g", 0.1289, 0.7944, 0.25], ["O", "4c", 0, 0.9042, 0.25], ["O", "8f", 0, 0.3118, 0.0911], ["O", "8g", 0.1191, 0.5458, 0.25], ["O", "16h", 0.1773, 0.1565, 0.5936]], "relaxed_in": "r²SCAN", "starting_structure": "a calculated one from the Alexandria database"}, "ground_state": {"method": "r²SCAN", "program": "our DFT code", "energy_above_hull_meV_per_atom": 50, "magnetic_order": "none"}, "notes_on_the_results": {"notes": ["Charges from +2 to −1 were calculated, in a supercell of 90 atoms whose images lie 10.2 Å apart. There, at one mean-value k-point, away from Γ, VASP relaxed 17 defect structures with PBEsol, and then, with r²SCAN, the best at each charge that the defect held. A relaxation stops, often at its first step in the second functional, once it is predicted to gain under 4 meV more in the first or 8 meV in the second, and that gain is counted. One that runs out of steps may have up to 50 meV left. The size correction (after Kumagai and Oba) uses a static permittivity of 10.8 to 15.0 by axis. Of two sites it is on the one that is lowest at a charge of +1, by 0.16 eV in PBEsol. Its other charges were started only there, and on another site its levels may differ.", "The band edges are HSE06's, by our DFT code, 6.1 eV apart. Aligned by the mean electrostatic potential, HSE06's valence-band top lies 0.75 eV below r²SCAN's, and its conduction-band bottom 0.31 eV above r²SCAN's, whose gap is 5.02 eV with the supercell's settings. Unless it is said below, a deep level stays put while those edges move, so its depth changes by that edge's shift.", "The defect's levels aren't settled, since at a charge of −1 a run didn't finish or didn't settle.", "The study goes on without counting those runs of the defect, so none of the numbers below is settled. As the Fermi level rises through the gap, the defect's charge goes from +2 to +1, then 0. (+2/+1) lies 0.49 eV above the valence-band top and 5.59 eV below the conduction-band bottom. (+1/0) lies 4.59 eV above the valence-band top and 1.49 eV below the conduction-band bottom: its electron traps itself on a single Zr (one with 6 O neighbours). That comes from the closed shell's own orbital, counted from the band edge, which avoids the self-interaction that spreads such a carrier. This level moves with that edge, so HSE06's shift is no part of its depth.", "At a charge of +1, it has 6 O at 2.11 to 2.36 Å, where La had 8 O at 2.40 to 2.63 Å (of which 2 O are now 3.28 to 3.32 Å away), and lies 0.5 Å off the site. At a charge of +2, with one unpaired electron and 62% of the atoms' spin on two O, it has 6 O at 2.09 to 2.34 Å, where La had 8 O at 2.40 to 2.63 Å (of which 2 O are now 3.19 to 3.25 Å away), and lies 0.5 Å off the site. At a charge of 0 the defect has the trapped electron. 85% of its orbital is on one Zr. The Zr's 6 bonds to O, of 2.11 to 2.36 Å, lengthen by between 0.09 and 0.98 Å. The Zr moves 0.86 Å relative to those neighbours.", "Formation energy, not settled: 0.33 eV with the Fermi level in mid-gap (−3.21 eV at the valence-band top and 1.87 eV at the conduction-band bottom), under the conditions of growth that favour the defect most, with chemical potentials, counted from the elements at 0 K, of −0.92 eV for Zr and −1.75 eV for La, in equilibrium with solid Al₂O₃ from the Materials Project, solid ZrAl₂ from the Materials Project and solid La₂Zr₂O₇ from the Materials Project. Where the energy is below zero, the defect would form until it had moved the Fermi level.", "At a charge of 0 the defect can capture a hole from the valence-band top, which frees 4.59 eV. Its luminescence isn't settled, since its levels aren't, so these numbers are only for information. The atoms then move, by 9.5 amu^½ Å in mass-weighted distance, and give 1.14 eV to phonons, so the emission peaks at 3.45 eV. Of that relaxation, 0.41 eV is the correction for the cell's size, mostly for the ions' polarisation beyond it. The motion and its forces are only those within the cell. By the forces that set off that motion, the phonons' mean energy is 67 meV, and so the Huang–Rhys factor is 17. That makes the band 0.65 eV wide at half its height in the cold, and 0.70 eV at 300 K. The two states' parabolas cross 2.6 eV up, which is the classical barrier to capture without light. Any error in HSE06's gap passes into these energies.", "At a charge of −1 at least one starting structure didn't settle, or rearranged the whole cell, and is left out. Where Zr has a partly filled d or f shell, its levels are less sure, since r²SCAN misplaces such a shell. Much of the conduction-band bottom lies on La, whose 4f levels r²SCAN misplaces, so the defect's levels are less sure than usual.", "The remaining notes are on the crystal's structure and ground state.", "The crystal lies 50 meV per atom above another structure of this formula, a measured one (COD 1521190) in space group R-3c."], "on_the_method": {"known_error": "Twenty donors' levels were 0.15 eV from measured ones on average, but the seven deeper than 0.1 eV were 0.4 off and the worst 1.4; formation energies were 0.5 eV off for Schottky and Frenkel pairs, nearly all in halides, and a like calculation of neutral oxygen vacancies was 0.8 eV off."}}, "run_times": {"this_property": ["Our DFT code, r²SCAN single point (30 atoms, 24 k-points): 14 s on 4 vCPUs (AMD EPYC).", "Our DFT code, HSE06 single point with band energies (30 atoms, 18 k-points, bands at 1 k-point): 3.4 min on 16 vCPUs (AMD EPYC).", "Our DFT code, r²SCAN single point with band energies (30 atoms, 48 k-points, bands at 4 k-points): 19 s on 4 vCPUs (AMD EPYC).", "Our DFT code, r²SCAN DFPT Γ-point phonons, permittivity and Born charges with their ground state (30 atoms, 24 k-points, further k-points of its own for the field's response): 66 s on 16 vCPUs (AMD EPYC).", "pydefect, finite-size charge corrections, 25 runs: 2 to 4 s each on 4 vCPUs (AMD EPYC), summing to 69 s.", "Its runs, timed or not, include those on the perfect crystal, and any on an element, but not those behind its hull of competing phases."]}}